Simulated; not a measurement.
{"formula": "W2MoSe6", "space_group": "P-6m2", "property": "point defect", "of": {"defect": "Se on Mo's site"}, "method": {"name": "HSE06 supercell at one k-point, with the atoms held where r²SCAN+rVV10 left them after a search in PBEsol, and corrected for its size", "program": "VASP 6.6.1, with our DFT code for the band gap and the permittivities, and pydefect 0.10.1 for the correction"}, "notes": ["Charges from +2 to −2 were calculated, in a supercell of 81 atoms whose images lie 9.9 Å apart. There, at one mean-value k-point, away from Γ, VASP relaxed 17 defect structures with PBEsol, and then, with r²SCAN+rVV10, the best at each charge that the defect held. A relaxation stops, often at its first step in the second functional, once it is predicted to gain under 4 meV more in the first or 8 meV in the second, and that gain is counted. One that runs out of steps may have up to 50 meV left. The size correction (after Kumagai and Oba) uses a static permittivity of 5.6 to 14.7 by axis.", "Only the nearest neighbours are listed, so longer bonds may be left out.", "The remaining notes are on the crystal's structure and ground state.", "The gap in r²SCAN+rVV10 is typically 20 to 30% too narrow, by our tests."], "caution": "Some of these results are doubtful; see the notes after them.", "values": {"host_band_gap_eV": 1.53, "stable_charges": [1, 0, -1, -2], "transition_levels": [{"charges": "+1/0", "above_valence_band_eV": 0.17, "below_conduction_band_eV": 1.36}, {"charges": "0/-1", "above_valence_band_eV": 0.72, "below_conduction_band_eV": 0.81}, {"charges": "-1/-2", "above_valence_band_eV": 1.49, "below_conduction_band_eV": 0.04}]}, "structure": {"cell": {"a": 3.301, "c": 20.302}, "sites": [["W", "2g", 0, 0, 0.3232], ["Mo", "1c", "1/3", "2/3", 0], ["Se", "2g", 0, 0, 0.0817], ["Se", "2h", "1/3", "2/3", 0.2412], ["Se", "2h", "1/3", "2/3", 0.4052]], "relaxed_in": "r²SCAN+rVV10", "starting_structure": "a calculated one from the Alexandria database"}, "ground_state": {"method": "r²SCAN+rVV10", "program": "our DFT code", "energy_above_hull_meV_per_atom": 11, "magnetic_order": "none"}, "notes_on_the_results": {"notes": ["VASP then ran HSE06 on four of the defect's structures and on the perfect cell, with the atoms held. Those are the states that were stable in r²SCAN or might become so, and the hybrid hasn't tested any other charge. The valence-band top is the perfect cell's highest level, moved by r²SCAN's step from its k-point to the true top, and the gap of 1.5 eV is HSE06's by our DFT code. These values leave out spin–orbit coupling, which narrows the ground state's gap by 0.08 eV.", "As the Fermi level rises through the gap, the defect's charge goes from +1 to 0, then −1, then −2. (+1/0) lies 0.17 eV above the valence-band top and 1.36 eV below the conduction-band bottom. (0/−1) lies 0.72 eV above the valence-band top and 0.81 eV below the conduction-band bottom. (−1/−2) lies 1.49 eV above the valence-band top and 0.04 eV below the conduction-band bottom.", "Counting from the valence-band top, the study from r²SCAN+rVV10's energies, in the same gap, has (+1/0) at 0.15 eV; (0/−1) at 0.70 eV; (−1/−2) at 1.27 eV.", "At a charge of +1, with one unpaired electron and 52% of the atoms' spin on two Se, it has 4 Se at 2.52 Å and 2 Mo at 2.71 Å, where Mo had 6 Se at 2.53 Å (of which 2 Se are now 3.14 Å away), and lies 0.8 Å off the site. At a charge of 0, it has 4 Se at 2.52 Å and 2 Mo at 2.74 Å, where Mo had 6 Se at 2.53 Å (of which 2 Se are now 3.15 Å away), and lies 0.7 Å off the site. At a charge of −1, with one unpaired electron and 64% of the atoms' spin on two Mo, it has 4 Se at 2.52 Å and 2 Mo at 2.75 Å, where Mo had 6 Se at 2.53 Å (of which 2 Se are now 3.16 Å away), and lies 0.7 Å off the site. At a charge of −2, it has 4 Se at 2.52 Å and 2 Mo at 2.72 to 2.79 Å, where Mo had 6 Se at 2.53 Å (of which 2 Se are now 3.15 Å away), and lies 0.7 Å off the site.", "That near the conduction-band bottom, and at so high a charge, (−1/−2) may not lie in the gap at all, given the error of the correction for the cell's size.", "The remaining notes are on the crystal's structure and ground state.", "The crystal lies 11 meV per atom above another structure of this formula, one from our own calculations in space group Cmcm."], "on_the_method": {"known_error": "This sort of defect wasn't checked systematically, but donors' levels deeper than 0.1 eV were 0.3 eV from measured ones on average, and anion vacancies' 0.5 eV."}}, "run_times": {"this_property": ["Our DFT code, r²SCAN single point, 2 runs (9 atoms): 13 s (98 k-points) and 17 s (242 k-points) on 4 vCPUs (AMD EPYC).", "Our DFT code, r²SCAN single point with band energies, 2 runs (9 atoms, 98 k-points): 18 s (bands at 23 k-points) and 23 s (bands at 47 k-points) on 4 vCPUs (AMD EPYC).", "Our DFT code, HSE06 single point with band energies (9 atoms, 128 k-points, bands at 3 k-points): 95 s on 16 vCPUs (Intel Xeon).", "Our DFT code, r²SCAN single point with band energies (9 atoms, 162 k-points, bands at 4 k-points): 18 s on 4 vCPUs (Intel Xeon).", "Our DFT code, r²SCAN DFPT Γ-point phonons, permittivity and Born charges with their ground state (9 atoms, 200 k-points, further k-points of its own for the field's response): 99 s on 16 vCPUs (Intel Xeon).", "pydefect, finite-size charge corrections, 19 runs: 2 to 4 s each on 4 vCPUs, summing to 46 s.", "Its runs, timed or not, include those on the perfect crystal, and the semilocal search for the defect's structures."]}}